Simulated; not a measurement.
{"formula": "Bi12SnO20", "space_group": "I23", "property": "band gap under pressure", "method": {"name": "r²SCAN, from cells of slightly less and more volume with the shape and atoms relaxed, at 0 K", "program": "dft", "known_error": "In our tests of r²SCAN on nine mostly stiff crystals without moments, the gap's dE/d ln V was on average 1.0 eV from the measured one and its dE/dP 7 meV per GPa, though a soft crystal's error per GPa can be many times that."}, "notes": ["The slopes leave out spin–orbit coupling, which can change them.", "The remaining notes are on the crystal's structure and ground state.", "With spin–orbit coupling a gap in r²SCAN is usually too narrow, so it needn't be nearer the real one than the gap without."], "caution": "The crystal's structure or ground state is in some doubt; see the notes after the results.", "values": {"gap_slope_with_pressure_meV_per_GPa": -44.5, "gap_slope_with_log_volume_eV": 2.69, "least_direct_gap_slope_with_log_volume_eV": 1.59, "hydrostatic_bulk_modulus_GPa": 60.5}, "structure": {"cell": {"a": 10.26}, "sites": [["Bi", "24f", 0.0153, 0.1767, 0.3198], ["Sn", "2a", 0, 0, 0], ["O", "8c", 0.1888, 0.1888, 0.1888], ["O", "8c", 0.3894, 0.3894, 0.3894], ["O", "24f", 0.0119, 0.3661, 0.7455]], "relaxed_in": "r²SCAN", "starting_structure": "a calculated one from the Materials Cloud three-dimensional crystals database, as copied in the data set Massive Atomic Diversity"}, "ground_state": {"method": "r²SCAN", "program": "dft", "energy_above_hull_meV_per_atom": 16, "band_gap_eV": 2.85, "band_gap_with_spin_orbit_eV": 2.57, "magnetic_order": "none"}, "notes_on_the_results": {"notes": ["With 2% less and more volume (steps of 0.02 in ln V), and the shape and atoms relaxed, the pressure changes by +1.27 and −1.15 GPa, which is a bulk modulus of 60.5 GPa.", "The r²SCAN gap changes by −53 meV when squeezed and by +54 meV when stretched, so dE/d ln V is 2.69 eV and dE/dP is −44.5 meV per GPa.", "The least direct gap changes by −32 meV when squeezed and by +32 meV when stretched, so its dE/d ln V is 1.59 eV and its dE/dP is −26.2 meV per GPa.", "The remaining notes are on the crystal's structure and ground state.", "The ground state's band edges weren't searched for again with spin–orbit coupling, so its gap with that may be too wide.", "Without spin–orbit coupling, a wide gap in r²SCAN of an oxide of Bi is typically within about 10% of the measured edge of absorption."]}, "run_times": {"this_property": ["r²SCAN relaxation in a fixed cell, 3 runs (33 atoms, 5×5×5 k-mesh): from 34 s (1 step) to 3.0 min (7 steps) on 16 vCPUs, summing to 5.8 min.", "r²SCAN single point with band energies, 3 runs (33 atoms, 3×3×3 k-mesh, bands at 9 k-points): 16 to 23 s each on 16 vCPUs, summing to 56 s.", "Together these used 1.8 vCPU-hours."]}}